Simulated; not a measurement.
{"formula": "SrGd2F8", "space_group": "C2/m", "property": "altermagnetism and spin splitting", "method": {"name": "r²SCAN", "program": "dft", "known_error": "Its classing of a given order agreed with a second analysis for all 137 antiferromagnets in our tests, so it is as sure as the calculated order and structure."}, "notes": ["These values belong to the calculated collinear order, which may well not be the real one, and another order would have others.", "The remaining notes are on the crystal's structure and ground state.", "The gap of a halide in r²SCAN is typically 25 to 35% too narrow, by our tests.", "r²SCAN can choose the wrong magnetic order, or give one to a crystal that really has none."], "caution": "The crystal's structure or ground state is in some doubt; see the notes after the results.", "values": {"is_altermagnet": false, "largest_spin_moment_within_a_sphere_μB": 6.87}, "structure": {"cell": {"a": 6.989, "b": 10.38, "c": 4.256, "beta": 102.39}, "sites": [["Sr", "2a", 0, 0, 0], ["Gd", "4h", 0, 0.3217, 0.5], ["F", "4g", 0, 0.2433, 0], ["F", "4i", 0.3752, 0, 0.201], ["F", "8j", 0.1885, 0.1343, 0.5729]], "relaxed_in": "r²SCAN", "starting_structure": "a calculated one, made by putting other elements into a structure from the Materials Project or the Crystallography Open Database and relaxing it with the learned potential PET-OMat"}, "ground_state": {"method": "r²SCAN", "program": "dft", "energy_above_hull_meV_per_atom": 26, "magnetic_order": "antiferromagnetic", "kind_of_order_is_decided_in_this_method": false}, "notes_on_the_results": {"notes": ["In the calculated order, spins are opposed in all of the Gd–Gd pairs at 3.70 Å and in all at 3.80 Å. The real crystal's pattern can be another.", "It isn't an altermagnet, since an inversion takes one spin's atoms to the other's, which makes the two spins' bands the same at every k-point. None of the orders that were searched is one.", "The remaining notes are on the crystal's structure and ground state.", "The magnetic order is undecided, since the lowest states are too close to rank with confidence.", "The gap depends on the order: in r²SCAN and on the same k-points, another state, with a net moment of 14.0 μB per formula unit, has a gap that is 0.11 eV narrower."]}}